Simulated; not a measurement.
{"formula": "MgZn3S4", "space_group": "P-43m", "property": "point defect", "of": {"defect": "interstitial H"}, "method": {"name": "HSE06 supercell at one k-point, with the atoms held where r²SCAN left them after a search in PBEsol, and corrected for its size", "program": "VASP 6.6.1, with our DFT code for the band gap and the permittivities, and pydefect 0.10.1 for the correction", "known_error": "Hydrogen's levels were 0.09 eV from measured ones on average in eight semiconductors, though in wide gaps it came out deep where a shallow state is also seen."}, "notes": ["Charges from +1 to −1 were calculated, in a supercell of 48 atoms whose images lie 9.5 Å apart. There, at one mean-value k-point, away from Γ, VASP relaxed ten defect structures with PBEsol, and then, with r²SCAN, the best at each charge that the defect held. A relaxation stops, often at its first step in the second functional, once it is predicted to gain under 4 meV more in the first or 8 meV in the second, and that gain is counted. One that runs out of steps may have up to 50 meV left. The size correction (after Kumagai and Oba) uses a static permittivity of 8.0.", "Only its likeliest places were calculated, so a lower one may have been missed. Only the nearest neighbours are listed, so longer bonds may be left out.", "The remaining notes are on the crystal's structure and ground state.", "The gap in r²SCAN is typically 20 to 30% too narrow, by our tests."], "caution": "Some of these results are doubtful; see the notes after them.", "structure": {"cell": {"a": 5.458}, "sites": [["Mg", "1a", 0, 0, 0], ["Zn", "3c", 0, 0.5, 0.5], ["S", "4e", 0.2562, 0.2562, 0.2562]], "relaxed_in": "r²SCAN", "starting_structure": "a calculated one from the Materials Project"}, "values": {"host_band_gap_eV": 3.57, "stable_charges": [1, -1], "transition_levels": [{"charges": "+1/-1", "above_valence_band_eV": 2.33, "below_conduction_band_eV": 1.24}]}, "ground_state": {"method": "r²SCAN", "program": "our DFT code", "energy_above_hull_meV_per_atom": 19, "magnetic_order": "none"}, "notes_on_the_results": {"notes": ["VASP then ran HSE06 on four of the defect's structures and on the perfect cell, with the atoms held. Those are the states that were stable in r²SCAN or might become so, and the hybrid hasn't tested any other charge. The valence-band top is the perfect cell's highest level, moved by r²SCAN's step from its k-point to the true top, and the gap of 3.6 eV is HSE06's by our DFT code.", "As the Fermi level rises through the gap, the defect's charge goes from +1 to −1. (+1/−1) lies 2.33 eV above the valence-band top and 1.24 eV below the conduction-band bottom. It takes more than one electron at once (negative U), and there the charge 0 lies 0.65 eV higher.", "Counting from the valence-band top, the study from r²SCAN's energies, in the same gap, has (+1/−1) at 2.26 eV.", "At a charge of +1, it has 1 S at 1.36 Å, and one Zn atom has moved 0.7 Å away from it. At a charge of −1, it has 2 Zn at 1.84 to 1.89 Å and 1 Mg at 2.02 Å.", "HSE06 often makes so wide a gap too narrow, by a few tenths of an eV or, in the widest, by over 2 eV, so levels may lie further from one edge or both than is given, and one just inside the true gap may be missed."]}, "run_times": {"this_property": ["Our DFT code, r²SCAN single point (8 atoms, 54 k-points): 6 s on 4 vCPUs (AMD EPYC).", "Our DFT code, HSE06 single point with band energies (8 atoms, 54 k-points, bands at 1 k-point): 13 s on 16 vCPUs (AMD EPYC).", "Our DFT code, r²SCAN single point with band energies (8 atoms, 108 k-points, bands at 4 k-points): 4 s on 4 vCPUs (AMD EPYC).", "Our DFT code, r²SCAN DFPT Γ-point phonons, permittivity and Born charges with their ground state (8 atoms, 5×5×5 k-mesh, further k-points of its own for the field's response): 27 s on 16 vCPUs (Intel Xeon).", "pydefect, finite-size charge corrections, 16 runs: 2 to 3 s each on 4 vCPUs (Intel Xeon), summing to 35 s.", "Its runs, timed or not, include those on the perfect crystal, and the semilocal search for the defect's structures."]}}